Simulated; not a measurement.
{"formula": "RbPuO3", "space_group": "Pm-3m", "property": "electric field gradients and quadrupole couplings", "method": {"name": "r²SCAN+U (U = 1 eV on Pu)", "program": "dft", "known_error": "In our tests on 74 crystals, none a known magnet or with a U, 83 quadrupole couplings lay typically 10% from the measured ones, but small ones can be far off, and in four salts with nearly degenerate d orbitals Fe's Mössbauer splittings were mostly 1.6 to 3 times too large."}, "notes": ["The gradients are for atoms at rest. Vzz is the tensor's principal value of largest size. A coupling is the size of eQVzz/h, for the isotope's tabulated quadrupole moment Q (Stone, IAEA, INDC(NDS)-0833, 2021).", "Spin–orbit coupling is left out, which can move the gradients at and beside Pu. In our tests it moved some heavy elements' by next to nothing, and Bi's in Bi₂Se₃ by over half.", "The gradients are those of the magnetic state, whose order, uneven filling of the orbitals or slight distortion can give a site a gradient or an asymmetry that the structure's symmetry forbids. Where it makes a site's atoms differ, the largest is given. An NQR line leaves out the hyperfine field of that order, which would split it.", "The remaining notes are on the crystal's structure and ground state.", "With spin–orbit coupling a gap in r²SCAN+U is usually too narrow, so it needn't be nearer the real one than the gap without.", "r²SCAN+U can choose the wrong magnetic order, or give one to a crystal that really has none."], "caution": "The crystal's structure or ground state is in some doubt; see the notes after the results.", "structure": {"cell": {"a": 4.297}, "sites": [["Rb", "1a", 0, 0, 0], ["Pu", "1b", 0.5, 0.5, 0.5], ["O", "3c", 0, 0.5, 0.5]], "relaxed_in": "r²SCAN+U (U = 1 eV on Pu)", "starting_structure": "a calculated one from the Materials Project"}, "values": {"sites": {"Rb": {"Vzz_1e21_V_per_m2": 0.0}, "Pu": {"Vzz_1e21_V_per_m2": 0.0}, "O": {"Vzz_1e21_V_per_m2": 5.74, "asymmetry": 0.0, "Vzz_axis": "along ⟨100⟩ (towards a neighbouring Pu)", "isotope": "17O", "quadrupole_coupling_size_MHz": 3.55, "highest_NQR_line_MHz": 1.07}}}, "ground_state": {"method": "r²SCAN+U", "program": "dft", "energy_above_hull_meV_per_atom": 45, "magnetic_order": "antiferromagnetic"}, "notes_on_the_results": {"notes": ["Among the atoms of O, Vzz lies along 3 different directions.", "By Löwdin's projections, O's p orbital along the axis of Vzz holds 1.48 electrons, and the two across it 1.68 each on average. These counts move charge from anions to cations, so they compare only between sites with like neighbours, and to about 0.03 electron. In our tests an imbalance of under 0.2 electron followed the gradient poorly.", "The remaining notes are on the crystal's structure and ground state.", "The ground state's moments on plutonium are the spins alone, without the orbital moments that spin–orbit coupling brings. The real moments on plutonium, and their order, may be quite different, or they may vanish.", "The electrons with a U may settle in several states, and this is the lowest that a search found in this cell."]}, "run_times": {"this_property": ["r²SCAN+U single point with electric field gradients (10 atoms, 6×6×6 k-mesh, spin-polarised): 30 s on 4 vCPUs (Intel Xeon).", "r²SCAN+U single point (10 atoms, 6×6×6 k-mesh, spin-polarised): 38 s on 4 vCPUs (Intel Xeon).", "Together these used 4.5 vCPU-minutes."]}}